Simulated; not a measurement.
{"formula": "C2H10N2O12S4Zn3", "space_group": "C2/c", "property": "orbital make-up of the electronic states", "method": {"name": "r²SCAN+rVV10, with Löwdin's projections of the states", "program": "our DFT code", "known_error": "In our tests on 61 crystals, our DFT code and VASP agreed within 0.05 eV on a centre and 1 point on a share nine times in ten, but another choice of orbitals often changes a share by 10 to 60% of itself, and typically moves a centre by 0.1 eV, or by 0.3 for an early metal's d and 0.7 for a metal's p."}, "notes": ["Our DFT code projects the states on free atoms' orbitals, made orthogonal by Löwdin's method, and our own script averages over energy, so counts and shares are approximate.", "A shell's centre is the mean energy of the middle 80% of its filled states, over all its element's atoms, and its marks are the means around their 10% and 90% points. Its count includes its share of the bonds, so a formally empty shell has one too.", "In our tests against measurement (in arXiv:1505.05245 and arXiv:2007.11150), r²SCAN put the d states of Zn and Cd 1.6 to 3.2 eV too high.", "Energies are from the valence-band top, and states are counted down to −12 eV, or −17 for Zn 3d. A shell may have gaps between its marks, so its centre is a mean and needn't be a level. Weight in a distant band can pull a mark far out, and the centre too.", "The shares of the highest filled and the lowest empty state are means over any states that are degenerate with them. Those within 0.3 eV can differ, since a flatter band nearby can outweigh that state.", "The remaining notes are on the crystal's structure and ground state.", "The gap in r²SCAN+rVV10 is typically 20 to 30% too narrow, by our tests."], "caution": "Some of these results are doubtful; see the notes after them.", "structure": {"cell": {"a": 13.477, "b": 8.309, "c": 12.817, "beta": 105.93}, "sites": [["N", "8f", 0.1903, 0.0529, 0.0237], ["H", "8f", 0.1309, 0.0976, 0.0514], ["H", "8f", 0.1626, 0.0418, 0.4722], ["H", "8f", 0.1711, 0.21, 0.8922], ["H", "8f", 0.2039, 0.3772, 0.0598], ["H", "8f", 0.247, 0.0067, 0.0885], ["Zn", "4e", 0, 0.9935, 0.25], ["Zn", "8f", 0.0396, 0.377, 0.405], ["C", "8f", 0.2323, 0.1773, 0.9642], ["S", "8f", 0.0683, 0.289, 0.6321], ["S", "8f", 0.165, 0.2454, 0.2618], ["O", "8f", 0.0238, 0.117, 0.6253], ["O", "8f", 0.0285, 0.391, 0.9201], ["O", "8f", 0.0837, 0.2464, 0.15], ["O", "8f", 0.1258, 0.2906, 0.5436], ["O", "8f", 0.1283, 0.1068, 0.3222], ["O", "8f", 0.142, 0.3972, 0.3192]], "relaxed_in": "r²SCAN+rVV10", "starting_structure": "a measured one from the Crystallography Open Database"}, "values": {"filled_shells": {"N 2p": {"electrons_per_atom": 3.9, "centre_eV": -7.78, "lower_mark_eV": -9.7, "upper_mark_eV": -5.0}, "H 1s": {"electrons_per_atom": 0.5, "centre_eV": -6.73, "lower_mark_eV": -10.2, "upper_mark_eV": -3.6}, "Zn 3d": {"electrons_per_atom": 9.9, "centre_eV": -4.81, "lower_mark_eV": -6.4, "upper_mark_eV": -2.9}, "C 2p": {"electrons_per_atom": 2.9, "centre_eV": -5.63, "lower_mark_eV": -9.2, "upper_mark_eV": -3.4}, "S 3p": {"electrons_per_atom": 2.1, "centre_eV": -5.25, "lower_mark_eV": -7.5, "upper_mark_eV": -0.5}, "O 2p": {"electrons_per_atom": 5.0, "centre_eV": -3.66, "lower_mark_eV": -7.8, "upper_mark_eV": -1.0}}, "shares_within_0.3_eV_of_the_valence_band_top_percent": {"O 2p": 58, "S 3p": 20, "Zn 3d": 2, "the rest": 20}, "shares_within_0.3_eV_of_the_conduction_band_bottom_percent": {"S 3p": 32, "O 2p": 16, "H 1s": 5, "C 2p": 2, "the rest": 45}, "shares_of_the_highest_filled_state_percent": {"O 2p": 57, "S 3p": 20, "Zn 3d": 3, "the rest": 19}, "shares_of_the_lowest_empty_state_percent": {"S 3p": 33, "O 2p": 15, "H 1s": 5, "C 2p": 3, "the rest": 43}}, "ground_state": {"method": "r²SCAN+rVV10", "program": "our DFT code", "energy_above_hull_meV_per_atom": 151, "magnetic_order": "none"}, "notes_on_the_results": {"notes": ["What a shell has below the lowest energy that is counted, as in the 2s bands of N, O and F, is left out, so its count can be short. That limit may run through a band here, so the marks and centres of H 1s may depend on it.", "The rest of the states lies in shells that aren't named, such as most elements' outer s, or in no orbital, as between the atoms. At the conduction-band bottom it is so large that the named shells are a poor description. Most metals' empty p shells aren't projected on, so their neighbours' counts and shares take in part of that weight."]}, "run_times": {"this_property": ["Our DFT code, r²SCAN+rVV10 single point with density of states (66 atoms, 48 k-points, 320-point k-mesh for the density of states): 2.3 min on 16 vCPUs (AMD EPYC)."]}}